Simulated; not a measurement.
{"formula": "TmIr3B2", "space_group": "P6/mmm", "property": "surface energy and work function", "of": {"face": "(1 1 -2 1)", "terminations": ["TmIr2B2, with Ir at 1.02 Å beneath it as cut", "Ir, with TmIr2B2 at 1.02 Å beneath it as cut"]}, "method": {"name": "r²SCAN on a slab", "program": "our DFT code", "known_error": "In our r²SCAN tests, work functions were 0.2 eV too low on average and up to 0.7 (37 faces of 16 crystals), and five elements' mean surface energies within 21% of measurement; compounds' are untested."}, "notes": ["The surface stress is rough: in our test on one face of a metal, it went from 0.8 to 1.9 N/m with the mesh and the thickness.", "The slab's two sides differ, so its energy and stress are their means, and any pair of numbers is in the order of the terminations.", "The slab is bare and stoichiometric. A learned potential (PET-OMat) chose its cut and starting positions, from which r²SCAN relaxed it, with its middle held. A reconstruction may have been missed, and no other thickness was tried.", "The values leave out spin–orbit coupling.", "The remaining notes are on the crystal's structure and ground state.", "Tm is calculated as trivalent, with its 4f electrons held in the core, so their moment and levels are left out. Its PAW file is pslibrary's, regenerated with an added f projector that was set by agreement with VASP.", "The ground state's values with spin–orbit coupling are our DFT code's without it, plus the changes that VASP finds in r²SCAN, since our DFT code can't add it with our PAW files that hold 4f electrons in the core."], "structure": {"cell": {"a": 5.42, "c": 3.112}, "sites": [["Tm", "1a", 0, 0, 0], ["Ir", "3g", 0.5, 0, 0.5], ["B", "2c", "1/3", "2/3", 0]], "relaxed_in": "r²SCAN", "starting_structure": "a calculated one from the Materials Project", "slab": {"atoms": 36, "thickness_A": 12.3, "surface_cell": {"a": 6.25, "b": 6.25, "gamma": 97.4}}}, "values": {"mean_surface_energy_J_per_m2": 2.04, "work_function_eV": [4.7, 4.78], "mean_tensile_surface_stress_averaged_over_directions_N_per_m": 3.4, "outer_atoms_move_out_from_slab_middle_A": [{"Ir": -0.23, "B": 0.1, "Tm": -0.1}, {"Ir": -0.4}]}, "ground_state": {"method": "r²SCAN", "program": "our DFT code", "energy_above_hull_meV_per_atom": 5, "magnetic_order_without_4f_moments": "none"}, "notes_on_the_results": {"notes": ["The cut breaks 20.7 Tm–Ir (3.12 Å), 18.1 Ir–Ir (2.71 to 3.11 Å), 15.5 Ir–B (2.21 Å), 10.3 Tm–B (3.13 Å) and 2.6 Tm–Tm (3.11 Å) bonds per nm², for the two new faces together.", "Another cut of this face gives 1.99 J/m²."]}, "run_times": {"this_property": ["The learned potential PET-OMat, first guess at the structure, which DFT may not use (6 atoms): 11 s on 4 vCPUs (AMD EPYC).", "The learned potential PET-OMat, screening and relaxations of candidate slabs, 3 runs (at most 112 atoms): from 38 s (1 face) to 4.6 min (11 faces) on 16 vCPUs (AMD EPYC), summing to 6.7 min.", "Our DFT code, r²SCAN relaxation in a fixed cell, 6 runs (cell with vacuum): from 34 s (18 atoms, 84 k-points, 5 steps) to 2.4 min (72 atoms, 20 k-points, 9 steps) on 16 vCPUs, summing to 7.7 min.", "Our DFT code, r²SCAN single point, 8 runs: from 12 s (12 atoms, 1,260 k-points) to 2.1 min (72 atoms, 42 k-points, cell with vacuum) on 16 vCPUs, summing to 8.3 min.", "Our DFT code, r²SCAN single point, 3 runs (6 atoms): from 19 s (2,100 k-points) to 67 s (2,592 k-points) on 4 vCPUs (Intel Xeon), summing to 2.5 min.", "Together these used 6.2 vCPU-hours.", "These runs were for 6 cuts of its faces together."]}}